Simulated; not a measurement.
{"formula": "C4H11NO4", "space_group": "Pca2_1", "property": "band gap", "method": {"name": "HSE06, without phonons or spin–orbit coupling, but for the values that name the coupling", "program": "dft", "known_error": "In our tests on crystals of molecules or rare-gas atoms, HSE06's gap was 2 to 4.6 eV narrower than our G₀W₀'s and 3.8 narrower than one measured band gap, though 0.3 above one edge of absorption."}, "notes": ["Coordinates of k are in the reciprocal axes of the conventional cell."], "structure": {"cell": {"a": 10.162, "b": 5.463, "c": 11.269}, "sites": [["C", "4a", 0.0588, 0.0429, 0], ["C", "4a", 0.1395, 0.2241, 0.0722], ["C", "4a", 0.1509, 0.2912, 0.6766], ["C", "4a", 0.2255, 0.9181, 0.2133], ["H", "4a", 0.0189, 0.6881, 0.8821], ["H", "4a", 0.0657, 0.1957, 0.7123], ["H", "4a", 0.0825, 0.2998, 0.1456], ["H", "4a", 0.1226, 0.6334, 0.4245], ["H", "4a", 0.1205, 0.4191, 0.6078], ["H", "4a", 0.171, 0.3725, 0.0136], ["H", "4a", 0.1652, 0.7777, 0.1721], ["H", "4a", 0.1735, 0.0062, 0.2863], ["H", "4a", 0.1894, 0.0223, 0.5545], ["H", "4a", 0.2025, 0.3832, 0.7485], ["H", "4a", 0.1835, 0.8383, 0.746], ["O", "4a", 0.0305, 0.4157, 0.3239], ["O", "4a", 0.0583, 0.8954, 0.4773], ["O", "4a", 0.1135, 0.8485, 0.9683], ["O", "4a", 0.1488, 0.4744, 0.39], ["N", "4a", 0.2409, 0.1072, 0.623]], "relaxed_in": "r²SCAN+rVV10", "starting_structure": "a measured one from the Crystallography Open Database"}, "values": {"band_gap_eV": 6.7, "gap_type": "direct", "valence_top_at": "zone-boundary point k = (0, 0.5, 0)", "conduction_bottom_at": "zone-boundary point k = (0, 0.5, 0)", "least_direct_gap_eV": 6.7, "band_gap_with_spin_orbit_eV": 6.7}, "ground_state": {"method": "r²SCAN+rVV10", "program": "dft", "energy_above_hull_meV_per_atom": 275, "band_gap_eV": 5.21, "magnetic_order": "none"}, "notes_on_the_results": {"notes": ["Spin–orbit coupling doesn't change the gap in r²SCAN on this structure, and so is taken not to change HSE06's.", "The remaining notes are on the crystal's structure and ground state.", "Its volume ends 8% smaller than in the measured structure from which it began. The calculation leaves out thermal and zero-point expansion."]}, "run_times": {"this_property": ["HSE06 single point with band energies (80 atoms, 8 k-points, bands at 5 k-points): 59 s on 16 vCPUs (Intel Xeon).", "r²SCAN single point, 2 runs (80 atoms): 12 s (16 k-points) and 16 s (72 k-points) on 16 vCPUs.", "r²SCAN single point with band energies, 2 runs (80 atoms, 16 k-points): 21 s (bands at 13 k-points) and 70 s (bands at 54 k-points) on 16 vCPUs (Intel Xeon).", "r²SCAN+SOC single point with band energies (80 atoms, 16 k-points, with a search for the band edges over many further k-points): 5.7 min on 16 vCPUs (Intel Xeon).", "Together these used 2.3 vCPU-hours.", "Of these, the runs added for a study of the band edges with spin–orbit coupling (methods run: r²SCAN, r²SCAN+SOC) used 2.0 vCPU-hours.", "A calculation may also rest on runs that weren't added for it."]}}